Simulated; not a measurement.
{"formula": "Mg2Ga2S5", "space_group": "P-3m1", "property": "Seebeck coefficient against doping and temperature", "of": {"carriers": "holes"}, "method": {"name": "Boltzmann equation at a constant relaxation time, on r²SCAN's bands with spin–orbit coupling and without rVV10", "program": "The DFT code and BoltzTraP2 26.3.1", "known_error": "In our only tests with gaps over 1 eV in r²SCAN, on three oxides and TiCoSb, whose gaps reach 2.2 eV, it fell short of all 14 measured coefficients, typically by a third. Our checks add no k-points between the lines that a note describes, so a value can occasionally be off by several times what they show, above all where many bands cross near an edge, as in a supercell."}, "notes": ["Each mass is that of one parabolic band with as many holes and the same conductivity or Seebeck coefficient.", "While one sign of carrier conducts, the coefficient depends on how the relaxation time changes with energy, and not on its length. The second set of values has scattering in proportion to the density of states, which in doped crystals missed measurements by more, nearly always falling short, and sometimes had the wrong sign.", "Doping only moves the Fermi level in the static crystal's bands, which is crude at 10²¹ per cm³. Phonon drag and polarons are left out, and whether the crystal can be so doped or so heated isn't calculated.", "The remaining notes are on the crystal's structure and ground state.", "The gap in r²SCAN+rVV10 is typically 20 to 30% too narrow, by our tests."], "caution": "Some of these results are doubtful; see the notes after them.", "values": {"net_doping_per_cm3": [1e+18, 1e+19, 1e+20, 1e+21], "seebeck_coefficient_microvolt_per_K": {"300 K": [625, 429, 246, 64], "600 K": [708, 509, 312, 114], "900 K": [746, 548, 350, 155]}, "seebeck_coefficient_with_scattering_by_density_of_states_microvolt_per_K": {"300 K": [572, 377, 211, 50], "600 K": [678, 480, 285, 84], "900 K": [710, 512, 313, 111]}, "seebeck_coefficient_by_axis_microvolt_per_K": {"a": {"300 K": [625, 428, 246, 63], "600 K": [708, 509, 312, 114], "900 K": [746, 548, 350, 155]}, "c": {"300 K": [null, null, null, 95], "600 K": [778, 579, 378, 160], "900 K": [null, null, null, null]}}, "conductivity_over_relaxation_time_1e18_per_ohm_m_s": {"300 K": [0.01, 0.1, 1.0, 14], "600 K": [0.012, 0.12, 1.2, 14], "900 K": [0.013, 0.13, 1.3, 13]}, "conductivity_over_relaxation_time_by_axis_1e18_per_ohm_m_s": {"a": {"300 K": [0.016, 0.16, 1.5, 21], "600 K": [0.018, 0.18, 1.8, 21], "900 K": [0.019, 0.19, 1.9, 20]}, "c": {"300 K": [null, null, null, 0.091], "600 K": [5.8e-05, 0.00058, 0.0062, 0.1], "900 K": [null, null, null, null]}}, "undoped_seebeck_coefficient_microvolt_per_K": {"900 K": -794}, "undoped_seebeck_coefficient_with_scattering_by_density_of_states_microvolt_per_K": {"900 K": -996}, "undoped_seebeck_coefficient_by_axis_microvolt_per_K": {"a": {"900 K": -765}, "c": {"900 K": -1034}}, "undoped_conductivity_over_relaxation_time_1e18_per_ohm_m_s": {"900 K": 9.9e-05}, "undoped_conductivity_over_relaxation_time_by_axis_1e18_per_ohm_m_s": {"a": {"900 K": 0.00013}, "c": {"900 K": 3.2e-05}}, "undoped_carriers_of_each_sign_per_cm3": {"900 K": 950000000000000.0}, "fermi_level_below_the_valence_band_top_eV": {"300 K": [-0.12, -0.06, 0.01, 0.15], "600 K": [-0.29, -0.17, -0.05, 0.14], "900 K": [-0.48, -0.3, -0.12, 0.12]}, "conductivity_mass_in_electron_masses": {"300 K": [2.7, 2.7, 2.8, 2.0], "600 K": [2.4, 2.4, 2.3, 2.0], "900 K": [2.2, 2.2, 2.2, 2.1]}, "seebeck_mass_in_electron_masses": {"300 K": [2.8, 2.8, 3.0, 2.2], "600 K": [2.6, 2.6, 2.6, 2.1], "900 K": [2.4, 2.4, 2.3, 2.1]}, "highest_power_factor_over_relaxation_time_1e10_W_per_m_K2_s": {"300 K": 9.2, "600 K": 20, "900 K": 32}, "doping_at_that_power_factor_per_cm3": {"300 K": 4e+20, "600 K": 6e+20, "900 K": 1e+21}, "seebeck_coefficient_at_that_power_factor_microvolt_per_K": {"300 K": 141, "600 K": 159, "900 K": 155}, "gap_of_these_bands_eV": 1.8}, "structure": {"cell": {"a": 3.691, "c": 15.213}, "sites": [["Mg", "2d", "1/3", "2/3", 0.0993], ["Ga", "2d", "1/3", "2/3", 0.6693], ["S", "1a", 0, 0, 0], ["S", "2d", "1/3", "2/3", 0.3957], ["S", "2d", "1/3", "2/3", 0.8126]], "relaxed_in": "r²SCAN+rVV10", "starting_structure": "a calculated one from the Materials Project"}, "ground_state": {"method": "r²SCAN+rVV10", "program": "dft", "energy_above_hull_meV_per_atom": 8, "magnetic_order": "none"}, "notes_on_the_results": {"notes": ["The bands have a gap of 1.80 eV, against a gap of 1.83 eV without spin–orbit coupling.", "The sums count the calculated bands' states within 1.2 eV of the band edges, with BoltzTraP2's limit on the Fermi function's argument (fd._FD_XMAX) set to 60. For the second set, our script finds the mean squared velocity at each energy in bins of 0.005 meV, on up to eight randomly shifted k-meshes.", "BoltzTraP2 interpolated the bands from 167 k-points that symmetry leaves distinct, and misses further points near the edges by about 4 meV. The crystal's lattice planes lie up to 15.2 Å apart, so each k-point near a band edge was put on a line of 12 across the zone, at right angles to those planes. As a check, the sums were repeated with lines of half as many, and with a Fourier series that is smoother from one line to the next, each time with other random shifts. That changes the given tables of Seebeck coefficients and conductivities by 5% or less, with a coefficient's size taken as at least 86 μV/K and at most 500. Any that it changes by over 5%, or doesn't give, is null, as is an axis's coefficient wherever its conductivity is. So is any mass or power factor that rests on one, or itself changes by over 10%, or whose best doping isn't settled.", "The undoped values hang on the gap, and the coefficient above all on the assumption that electrons and holes have the same relaxation time. At 900 K they hold only for a perfect crystal, since a real one's defects can outnumber so few carriers. At 300 and 600 K so few carriers cross the gap that they aren't given.", "The values without an axis are for grains of all orientations side by side. It can conduct under 5% as well along c as it does at best, so the coefficient there is of little use.", "The highest power factor is sought among the dopings of 10¹⁷ to 10²¹ per cm³ that give the coefficient the carriers' own sign, and leave the Fermi level within 0.5 eV of the gap. At 900 K it is still rising at one of those limits."]}, "run_times": {"this_property": ["r²SCAN single point, 2 runs (9 atoms): 5 s (72 k-points) and 9 s (300 k-points) on 4 vCPUs (AMD EPYC).", "r²SCAN single point with band energies, 2 runs (9 atoms, 72 k-points): 6 s (bands at 4 k-points) and 10 s (bands at 73 k-points) on 4 vCPUs (AMD EPYC).", "r²SCAN+SOC single point with band energies, 2 runs (9 atoms, 72 k-points): 7 s (bands at 36 k-points) and 18 s (bands at 47 k-points) on 16 vCPUs.", "r²SCAN+SOC single point with band energies (9 atoms, 72 k-points, bands at 9 k-points): 14 s on 4 vCPUs (Intel Xeon).", "r²SCAN+SOC single point with band energies (9 atoms, 72 k-points, bands at 113 k-points): 56 s on 4 vCPUs (Intel Xeon).", "BoltzTraP2, band interpolation and Boltzmann transport, 3 runs (9 atoms, 9 bands): from 18 s to 22 s (both of those: 167 irreducible k-points) on 4 vCPUs (AMD EPYC), summing to 61 s.", "Together these used 17 vCPU-minutes."]}}